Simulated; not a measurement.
{"formula": "RbNi2F6", "space_group": "Fd-3m", "property": "relaxed structure and formation energy", "method": {"name": "r²SCAN+U (U = 2.4 eV on Ni)", "program": "dft", "known_error": "On oxides and halides with a U in our tests, it missed measured formation enthalpies by 0.03 eV per atom and volumes by 1% on average. Its competing phases and elements may have used any of our builds. Put on one zero, their energies agreed within 0.13 meV per atom in nine of ten, but about one magnetic run in fifty ended in another state."}, "notes": ["A learned potential took the relaxation's first steps, and DFT finished it. No distortion of lower symmetry was looked for, except any that an order of spins or orbitals brings, so the crystal may be unstable against one.", "The hull is built from a list of measured and predicted phases of these elements, in the same method. Most of those were relaxed by a learned potential and then loosely by DFT, which in a few left the potential's cell as it was.", "The energies of the metals with a U, and of O₂, F₂ and Cl₂, each have a shift that is fitted to measured formation enthalpies.", "In our tests on fluorides of Cr and Co, the method favoured the metal's higher valence by about 0.2 eV per metal atom, which bears on the energy above the hull.", "The states at the Fermi level are averaged over about 0.1 eV.", "The formation energy is relative to bcc Rb, Ni's fitted energy and F₂'s fitted energy.", "The relaxed crystal is itself among the listed phases, one from the Materials Project.", "r²SCAN+U can choose the wrong magnetic order, or give one to a crystal that really has none."], "caution": "Some of these results are doubtful; see the notes after them.", "values": {"formation_energy_eV_per_atom": -2.342, "energy_above_hull_meV_per_atom": 21, "band_gap_eV": 0.0, "states_at_fermi_level_per_eV_per_atom": 0.16, "unenhanced_sommerfeld_coefficient_mJ_per_K2_per_mol_of_atoms": 0.38, "density_g_per_cm3": 4.13, "volume_Å3_per_atom": 14.17, "magnetic_order": "ferromagnetic", "kind_of_order_is_decided_in_this_method": true, "net_moment_μB_per_formula_unit": 3.0, "dimensions_of_bonding": 3, "is_polar": false, "nearest_neighbours_Å": {"Ni–F": 1.92, "Rb–F": 3.06}, "neighbours": {"Rb": "6 F at 3.06 Å [RbF₆ octahedron; 12 more F at 3.60 Å]", "Ni": "6 F at 1.92 Å [NiF₆ octahedron, angles 87 to 93°]", "F": "2 Ni at 1.92 Å (136° apart) and 1 Rb at 3.06 Å"}, "shortest_distances_of_other_pairs_Å": {"Ni–Ni": 3.56}, "lowest_mixture_of_other_formulas": [{"formula": "NiF2", "space_group": "P4_2/mnm", "share_of_atoms": 0.5, "formation_energy_eV_per_atom": -2.309, "structure_is_from": "the Materials Project"}, {"formula": "Rb2NiF6", "space_group": "Fm-3m", "share_of_atoms": 0.5, "formation_energy_eV_per_atom": -2.417, "structure_is_from": "the Materials Project"}], "energy_above_that_mixture_meV_per_atom": 21}, "structure": {"origin_choice": 2, "cell": {"a": 10.067}, "sites": [["Rb", "8a", 0.125, 0.125, 0.125], ["Ni", "16d", 0.5, 0.5, 0.5], ["F", "48f", 0.4288, 0.125, 0.125]], "relaxed_in": "r²SCAN+U (U = 2.4 eV on Ni)", "before_relaxation": {"source": "a calculated one from the Materials Project", "space_group": "Imma", "cell": {"a": 7.119, "b": 7.436, "c": 9.966}, "sites": [["Rb", "4e", 0, 0.25, 0.6341], ["Ni", "4a", 0, 0, 0], ["Ni", "4c", 0.25, 0.25, 0.25], ["F", "4e", 0, 0.25, 0.3333], ["F", "4e", 0, 0.25, 0.9286], ["F", "16j", 0.1869, 0.0473, 0.1246]]}}, "notes_on_the_results": {"notes": ["The crystal's relaxation began in space group Imma with 18 atoms in the primitive cell, and ended within 0.03 Å of the higher symmetry of space group Fd-3m.", "Through its 6 F, Ni shares corners with 6 Ni (Ni–F–Ni 136°). That count leaves out Rb.", "Another structure of this formula, one built by analogy with a form of RbFe₂F₆, in space group Pnma, is level with the crystal, and its volume is about 3% smaller.", "The gap depends on the magnetic order: on the k-points of the final runs in r²SCAN+U, an order with opposed spins at +19.8 meV per Ni has a gap of about 0.5 eV, where the given order has none.", "Occupations of the d shells' natural orbitals, out of 1 for each spin, with U = 2.4 eV on Ni: Ni, majority 1.00 × 3, 0.89 × 2 and minority 1.00 × 3, 0.15 × 2.", "The electrons with a U may settle in several states, and this is the lowest that a search found in this cell.", "Its electrons could fill whole bands, but these overlap the next by at least 0.79 eV.", "The crystal comes out as a metal with its U, which suits insulators: a U favours moments, and an order of charges or orbitals that would open a gap can be missed."]}, "run_times": {"relaxation_and_ground_state": ["r²SCAN+U single point, 9 runs (18 atoms): from 10 s to 31 s (both of those: 3×3×3 k-mesh, spin-polarised, light settings) on 4 vCPUs, summing to 2.5 min.", "r²SCAN+U single point, 6 runs (spin-polarised): from 10 s (18 atoms, 128 k-points, light settings) to 55 s (36 atoms, 72 k-points) on 16 vCPUs (AMD EPYC), summing to 2.6 min.", "r²SCAN+U search for the lowest filling of the orbitals, 3 runs (spin-polarised, light settings): from 25 s (18 atoms, 2×2×2 k-mesh) to 3.3 min (36 atoms, 4 k-points) on 4 vCPUs, summing to 4.8 min.", "r²SCAN+U relaxation (18 atoms, 144 k-points, spin-polarised, 15 steps): 1.9 min on 4 vCPUs (AMD EPYC 9R45).", "r²SCAN+U relaxation, 2 runs (spin-polarised): 18 s (18 atoms, 7×7×7 k-mesh, 2 steps) and 2.3 min (36 atoms, 81 k-points, 6 steps) on 16 vCPUs (AMD EPYC).", "r²SCAN+U single point (36 atoms, 64 k-points, spin-polarised, light settings): 64 s on 16 vCPUs (AMD EPYC).", "r²SCAN+U single point, 3 runs (36 atoms, spin-polarised): from 20 s (24 k-points) to 57 s (192 k-points) on 16 vCPUs (AMD EPYC), summing to 1.8 min.", "r²SCAN+U relaxation (36 atoms, 72 k-points, spin-polarised, 9 steps): 2.8 min on 16 vCPUs (AMD EPYC).", "r²SCAN+U single point with band energies, 2 runs (18 atoms, 7×7×7 k-mesh, spin-polarised): 25 s (bands at 4 k-points) and 48 s (bands at 153 k-points) on 16 vCPUs.", "Together these used 3.9 vCPU-hours."]}}